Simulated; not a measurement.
{"formula": "MgSe", "space_group": "R-3m", "property": "refractive index and optical absorption", "method": {"name": "r²SCAN+rVV10 by independent particles, moved to HSE06's gap, without excitons, local fields, phonons or spin–orbit coupling", "program": "dft", "known_error": "In our tests on 54 crystals with direct gaps over 1.2 eV, it missed the refractive index measured below the gap by 3% on average, while Abbe numbers were about a quarter too high, and absorption near the edge was often only half the measured."}, "notes": ["Local fields would lower the index and the absorption most for light polarised perpendicular to its layers. In our tests on four layered semiconductors, that index less the one within the layers was 0.2 to 0.6 too high, so a large birefringence may be half the real one, and a small one many times too small or of the wrong sign.", "The onsets share the error of HSE06's gap. In our tests on 150 semiconductors to which it gave 1 to 4 eV, HSE06 missed the measured gap by 0.3 eV on average, and was up to about 1 eV too narrow in ionic ones.", "The remaining notes are on the crystal's structure and ground state.", "The gap in r²SCAN+rVV10 is typically 20 to 30% too narrow, by our tests."], "structure": {"cell": {"a": 4.323, "c": 21.579}, "sites": [["Mg", "6c", 0, 0, 0.2168], ["Se", "6c", 0, 0, 0.0923]], "relaxed_in": "r²SCAN+rVV10", "starting_structure": "a calculated one from the Alexandria database"}, "values": {"refractive_index_at_long_wavelengths": 1.99, "electronic_permittivity": 3.98, "refractive_index_at_589_nm": 2.07, "refractive_index_at_589_nm_by_polarisation": {"across c": 2.08, "along c": 2.04}, "birefringence_at_long_wavelengths": 0.046, "birefringence_at_589_nm": 0.047, "abbe_number": 19, "onset_of_direct_absorption_at_1_per_μm_eV": 3.54, "onset_above_band_gap_eV": 0.2, "onset_of_direct_absorption_at_10_per_μm_eV": 4.62, "direct_absorption_at_589_nm_per_μm": 0, "efficiency_of_an_ideal_solar_cell_0.5_μm_thick_by_direct_absorption_percent": 1.0}, "measured": ["Measured on MgSe (rock salt, Fm-3m): electronic permittivity 5.9.", "Measured on MgSe (rock-salt, Fm-3m): electronic permittivity 5.95.", "Measured on MgSe (halite type, Fm-3m): refractive index 2.48 (at 589 nm).", "Measured on MgSe (phase not stated): refractive index 2.42 (at 589 nm).", "Measured on MgSe (rock salt, Fm-3m): refractive index 2.44 (at 589 nm)."], "ground_state": {"method": "r²SCAN+rVV10", "program": "dft", "energy_above_hull_meV_per_atom": 146, "magnetic_order": "none"}, "notes_on_the_results": {"notes": ["Every transition is moved up by 0.44 eV, which makes the least direct gap 3.46 eV, as in HSE06. The band gap in HSE06 is 3.34 eV, and without phonons nothing is absorbed between the two.", "The transition across r²SCAN+rVV10's least direct gap, at Γ, is allowed: its Kane energy 2|p|²/m is 2.46 eV, as a mean over polarisations (0.00 across c and 7.4 along c).", "Some polarisation reaches 1 per μm at 3.47 eV, and at 4.07 eV all of them do, a spread of 0.60 eV. By axis, it is first reached at 4.07 eV across c and 3.47 eV along c.", "Up to 10 eV, the mean ε₂, smoothed by 0.1 eV, has peaks of 9.0 at 6.4 eV and 8.3 at 8.1 eV.", "The remaining notes are on the crystal's structure and ground state.", "The crystal's relaxation began in space group P-3m1 with 12 atoms in the primitive cell, and ended within 0.03 Å of the higher symmetry of space group R-3m.", "The crystal lies 146 meV per atom above another structure of this formula, a measured one (COD 9008673) in space group Fm-3m."]}, "run_times": {"this_property": ["HSE06 single point with band energies (4 atoms, 108 k-points, bands at 2 k-points): 7 s on 16 vCPUs (AMD EPYC).", "r²SCAN+rVV10 single point with independent-particle optics (4 atoms, 200 k-points, 48 bands, k·p interpolation between the k-points): 14 s on 4 vCPUs (AMD EPYC).", "r²SCAN+rVV10 single point with independent-particle optics (4 atoms, 200 k-points, 1 k-point for the optics, 10 empty bands): 7 s on 4 vCPUs (AMD EPYC).", "Together these used 3.3 vCPU-minutes."]}}